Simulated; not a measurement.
{"formula": "Nb4V2C3P3", "space_group": "C2/c", "property": "Bader charges", "method": {"name": "r²SCAN, with Bader's analysis of the density", "program": "our DFT code", "known_error": "In our tests on over 100 crystals, our DFT code's and VASP's mean charges of an element differed by 0.01 e in the median, and by about 0.3 e at most, in perchlorates, where our DFT code's match a calculation with all the electrons."}, "notes": ["A Bader charge is not an oxidation state: in a salt it's usually smaller, and in an alloy it also counts how the atoms share the space.", "Our own script averages the atoms' charges, and gives any maximum of the density on a bond between two like atoms of a non-metal or metalloid to those atoms.", "Electrons between the atoms, as in an electride, count as an atom's unless the density has a maximum there."], "structure": {"cell": {"a": 9.695, "b": 5.595, "c": 11.791, "beta": 105.86}, "sites": [["Nb", "8f", 0.1169, 0.0855, 0.1016], ["Nb", "8f", 0.2172, 0.082, 0.3985], ["V", "8f", 0.0498, 0.4186, 0.9066], ["C", "4c", 0.25, 0.25, 0], ["C", "8f", 0.0815, 0.256, 0.5], ["P", "4e", 0, 0.8939, 0.25], ["P", "8f", 0.1553, 0.4278, 0.2501]], "relaxed_in": "r²SCAN", "starting_structure": "a calculated one from the Open Quantum Materials Database"}, "values": {"mean_charges_e": {"Nb": 1.58, "V": 1.37, "C": -1.82, "P": -1.2}, "mean_basin_volumes_Å3": {"Nb": 11.8, "V": 8.8, "C": 11.6, "P": 18.1}}, "ground_state": {"method": "r²SCAN", "program": "our DFT code", "energy_above_hull_meV_per_atom": 55, "magnetic_order": "none"}, "run_times": {"this_property": ["Our DFT code, r²SCAN single point with Bader charges (24 atoms, 288 k-points): 60 s on 16 vCPUs (Intel Xeon)."]}}